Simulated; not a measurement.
{"formula": "AgAu5Zn3", "space_group": "P6_3/mcm", "property": "optical response and colour of a metal", "method": {"name": "r²SCAN", "program": "dft", "known_error": "In our tests on 21 metals, its reflectance near 633 nm missed the measured one by 4 percentage points in the median, but by 19 to 28 in copper, TiN and AuAl₂, and in an earlier test by 38 in VN."}, "notes": ["The spectrum is that of independent particles, without local fields or spin–orbit coupling. The free electrons' damping isn't calculated, but taken as 0.1 eV. The transitions between bands are smeared by 0.1 eV, and their lifetimes, which would smooth peaks and dips, are left out.", "A reflectance is a flat surface's at normal incidence, and the colour is that of its mirror reflection in daylight. They and ε are means over polarisations. The film is free-standing and has that mean ε, and the sunlight is AM1.5G. The sphere is far smaller than the wavelength, and a value for a range is a mean over photon energy.", "r²SCAN puts the filled d bands of Au too high, so any transitions from them begin too low, in a true metal by some tenths of an eV.", "The lowest plasmon is taken as the first energy at which ε₁ rises through zero with an ε₂ under 2, or under 5 if that zero is sharp."], "structure": {"cell": {"a": 7.786, "c": 5.617}, "sites": [["Ag", "2b", 0, 0, 0], ["Au", "4d", "1/3", "2/3", 0], ["Au", "6g", 0.3278, 0, 0.25], ["Zn", "6g", 0.663, 0, 0.25]], "relaxed_in": "r²SCAN", "starting_structure": "a calculated one from the Alexandria database"}, "values": {"unscreened_plasma_energy_of_free_electrons_eV": 7.92, "least_unscreened_plasma_energy_over_polarisations_eV": 7.46, "polarisation_of_plasmon_and_onset": "none, as they are those of the mean ε", "lowest_plasmon_eV": null, "interband_onset_eV": null, "reflectance_percent": {"450 nm": 60, "550 nm": 75, "633 nm": 83, "650 nm": 84}, "permittivity_at_633_nm": {"ε1": -17, "ε2": 8.4}, "interband_ε2": {"0.5 eV": 81, "0.75 eV": 18, "1 eV": 11, "1.25 eV": 13, "1.5 eV": 12, "2 eV": 7.3, "3 eV": 6.5, "5 eV": 4.0}, "plasmonic_quality_−ε1/ε2_at_633_nm": 2.1, "colour_CIELAB": {"L*": 90, "a*": 0, "b*": 13, "C*": 13}, "sunlight_absorbed_by_an_opaque_piece_percent": 19, "daylight_through_a_10_nm_film_percent": 38, "width_of_hyperbolic_range_eV": 0.0, "absorption_of_a_small_sphere_in_water_um2_per_um3": {"400 to 700 nm": 25, "700 to 1350 nm": 1.9}, "mean_interband_ε2_from_800_to_2500_nm": 19}, "ground_state": {"method": "r²SCAN", "program": "dft", "energy_above_hull_meV_per_atom": 18, "magnetic_order": "none"}, "notes_on_the_results": {"notes": ["The free electrons' plasma energy is 7.92 eV (8.1 across c and 7.5 along c). The mean ε₁ first rises through zero at 5.82 eV, but with an ε₂ of 3.6 that is too damped to count as a plasmon. With such a loss a zero counts only if its width is under a fifth of its energy, and this one's width is more than that energy. The mean ε has no plasmon up to 22 eV.", "The mean ε₂ of the transitions between bands is already over 1 at 0.3 eV, the lowest energy that is looked at, so no onset is given.", "At 633 nm, depending on the polarisation, it reflects 85% across c and 80% along c, a contrast of 5 points.", "Between 0.5 and 5 eV, a small sphere of it in water absorbs with its most prominent peak at 4.96 eV, where its cross-section for each volume is 105 μm² per μm³ and ε is −1.6 + 3.8i. The sphere's plasmon needs ε₁ near −3.5 and a small ε₂.", "From 5.71 eV to 6.37 eV, ε₁ is negative for one polarisation and positive for another. But to count as hyperbolic it has to be larger in size than ε₂ in both, and no such range is 0.05 eV wide. Within that stretch it comes nearest at 6.01 eV, where ε is 0.22 + 3.6i across c and −0.24 + 4.0i along c."]}, "run_times": {"this_property": ["r²SCAN single point with independent-particle optics (18 atoms, 288 k-points, 241 bands, k·p interpolation between the k-points): 3.4 min on 4 vCPUs (Intel Xeon)."]}}